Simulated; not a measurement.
{"formula": "Zr5Ti7O24", "space_group": "P2", "property": "elastic stiffness", "method": {"name": "r²SCAN, from the stresses under small strains with the atoms relaxed, at 0 K", "program": "dft", "known_error": "In our tests of r²SCAN on semiconductors and insulators without moments, the bulk modulus was typically 6% from the measured one (167 crystals), and the shear modulus 4%, mostly too high (57)."}, "notes": ["The remaining notes are on the crystal's structure and ground state.", "In a wide-gap oxide of Ti, V, Nb, Ta, Mo or W, the gap in r²SCAN is typically 0 to 15% below the measured edge of absorption, by our tests."], "caution": "Some of these results are doubtful; see the notes after them.", "values": {"bulk_modulus_GPa": null, "shear_modulus_GPa": null, "young_modulus_GPa": null, "poisson_ratio": null, "elastically_stable": null, "elastic_constants_GPa": null, "density_g_per_cm3": 4.95}, "structure": {"cell": {"a": 4.804, "b": 5.488, "c": 14.972, "beta": 92.28}, "sites": [["Zr", "1a", 0, 0, 0], ["Zr", "1b", 0, 0.4078, 0.5], ["Zr", "1c", 0.5, 0.4903, 0], ["Zr", "2e", 0.0207, 0.9733, 0.3349], ["Ti", "1d", 0.5, 0.8621, 0.5], ["Ti", "2e", 0.024, 0.382, 0.1716], ["Ti", "2e", 0.4742, 0.5033, 0.6698], ["Ti", "2e", 0.4783, 0.8814, 0.834], ["O", "2e", 0.1919, 0.3035, 0.9349], ["O", "2e", 0.197, 0.0775, 0.7815], ["O", "2e", 0.2201, 0.2861, 0.6152], ["O", "2e", 0.2209, 0.5853, 0.7682], ["O", "2e", 0.2464, 0.0836, 0.4479], ["O", "2e", 0.2574, 0.3019, 0.276], ["O", "2e", 0.2423, 0.7638, 0.5922], ["O", "2e", 0.2741, 0.0939, 0.1084], ["O", "2e", 0.2714, 0.588, 0.113], ["O", "2e", 0.2812, 0.7942, 0.9378], ["O", "2e", 0.2915, 0.5891, 0.4279], ["O", "2e", 0.3386, 0.8048, 0.2728]], "relaxed_in": "r²SCAN", "starting_structure": "a calculated one from the Alexandria database"}, "ground_state": {"method": "r²SCAN", "program": "dft", "energy_above_hull_meV_per_atom": 27, "magnetic_order": "none"}, "notes_on_the_results": {"notes": ["A strain of about 1% moves atoms by up to 0.30 Å, too far for the stresses to be taken as linear in it, so there are no reliable elastic constants. The crystal is very soft along that motion, or unstable. Atoms of the site O9, counting that element's sites in the structure's order, move furthest, one of them roughly along [1−10], under the strain ε₂ = −1%, ε₄ = +1.5% (x along a and y in the plane of a and b).", "A linear fit to the stresses all the same gives, in GPa, C₁₁ = 356, C₁₂ = 135, C₁₃ = 168, C₂₂ = 105, C₂₃ = 17.0, C₃₃ = 312, C₄₄ = −37.1, C₅₅ = 90.5, C₆₆ = 46.3, C₁₅ = −8.1, C₂₅ = −43.1, C₃₅ = −18.1, C₄₆ = −25.9 (atoms relaxed under strains of about 1%, x along a and y in the plane of a and b). By those the crystal would be mechanically unstable, but such a fit can't show that it is. These numbers may be far off, and don't count as results.", "The remaining notes are on the crystal's structure and ground state.", "Another structure of this formula, one from the Materials Project in space group Pc, lies 13 meV per atom below the crystal."]}, "run_times": {"this_property": ["r²SCAN relaxation in a fixed cell for the elastic constants, 8 runs (36 atoms, 48 k-points): from 54 s (7 steps) to 2.2 min (8 steps) on 16 vCPUs (AMD EPYC), summing to 11 min."]}}